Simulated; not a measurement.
{"formula": "HoTmAg2Te4", "space_group": "Cmm2", "property": "effective masses", "method": {"name": "r²SCAN+rVV10 without spin–orbit coupling or phonons, as the bare bands' conductivity masses, averaged over each edge's carriers at 300 K", "program": "Our DFT code and BoltzTraP2 26.3.1", "known_error": "We have no test with 4f electrons in the core, and in our tests against HSE06 with spin–orbit coupling, r²SCAN's mean masses were 8% off for the electrons of 12 semiconductors and 13% off for the holes of nine, which were mostly too light."}, "notes": ["A carrier's mass is the harmonic mean over directions.", "The distance to the next band is the least at one k-point, among the states within 0.1 eV of the edge.", "Spin–orbit coupling on its heavy atoms can change the masses markedly.", "Real 4f levels, which are left out, can lie within the gap, and then take the place of a band edge.", "Coordinates of k are in the reciprocal axes of the conventional cell.", "The remaining notes are on the crystal's structure and ground state.", "Ho and Tm are calculated as trivalent, with their 4f electrons held in the core, so those moments and levels are left out. Their PAW files are pslibrary's, regenerated with an added f projector that was set by agreement with VASP.", "Tm's empty 4f level may really lie below the conduction band, and narrow the gap.", "r²SCAN+rVV10 puts Cu's and Ag's filled d levels too high, so such a compound's gap is typically 0.6 to 1.1 eV too narrow, and can close.", "The ground state's values with spin–orbit coupling are our DFT code's without it, plus the changes that VASP finds in r²SCAN, since our DFT code can't add it with our PAW files that hold 4f electrons in the core."], "values": {"electron_mass_mₑ": 0.55, "electron_masses_by_direction_mₑ": {"along c": 0.31, "along b": 0.65, "along a": 1.3}, "electron_density_of_states_mass_mₑ": 0.89, "effective_density_of_conduction_states_at_300_K_per_cm3": 2.1e+19, "conduction_bottom_at": "near k = (0, 0, 0.06)", "distance_to_the_next_conduction_band_eV": 0.07, "hole_mass_mₑ": 0.43, "hole_masses_by_direction_mₑ": {"along c": 0.35, "along b": 0.47, "along a": 0.48}, "hole_density_of_states_mass_mₑ": 0.42, "effective_density_of_valence_states_at_300_K_per_cm3": 6.7e+18, "valence_top_at": "Γ", "distance_to_the_next_valence_band_eV": 0.16}, "structure": {"cell": {"a": 9.976, "b": 9.983, "c": 4.587}, "sites": [["Ag", "4c", 0.25, 0.25, 0], ["Ho", "2a", 0, 0, 0.1952], ["Tm", "2b", 0, 0.5, 0.8013], ["Te", "4d", 0.2986, 0, 0.2887], ["Te", "4e", 0, 0.2038, 0.7081]], "relaxed_in": "r²SCAN+rVV10", "starting_structure": "a calculated one from the Open Quantum Materials Database"}, "ground_state": {"method": "r²SCAN+rVV10", "program": "our DFT code", "energy_above_hull_meV_per_atom": 0, "magnetic_order_without_4f_moments": "none"}, "run_times": {"this_property": ["Our DFT code, r²SCAN+rVV10 single point with band energies (8 atoms, 48 k-points, bands at 47 k-points): 29 s on 4 vCPUs (Intel Xeon).", "Our DFT code, r²SCAN+rVV10 single point with band energies, 5 runs (8 atoms, 48 k-points): from 14 s (bands at 248 k-points) to 25 s (bands at 320 k-points) on 16 vCPUs (Intel Xeon), summing to 97 s.", "BoltzTraP2, band interpolation and Boltzmann transport (8 atoms, 5 bands, 736 irreducible k-points): 22 s on 4 vCPUs (AMD EPYC).", "Together these used 29 vCPU-minutes."]}}